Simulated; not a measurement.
{"formula": "Sr3La4Te8", "space_group": "C2/m", "property": "band gap", "method": {"name": "HSE06, without phonons or spin–orbit coupling, but for the values that name the coupling", "program": "dft", "known_error": "In our tests HSE06 closed several narrow gaps, of up to 0.3 eV, and an optical one of 0.75 eV. A zero can also be false where the real crystal has a lower symmetry."}, "notes": ["The calculation keeps the crystal's symmetry, so it could miss a gap that needs orbitals or charges to order, or atoms to pair."], "structure": {"cell": {"a": 13.025, "b": 13.047, "c": 9.202, "beta": 134.72}, "sites": [["Sr", "2a", 0, 0, 0], ["Sr", "4e", 0.25, 0.25, 0], ["La", "2b", 0, 0.5, 0], ["La", "2d", 0, 0.5, 0.5], ["La", "4f", 0.25, 0.25, 0.5], ["Te", "4g", 0, 0.2512, 0], ["Te", "4h", 0, 0.2499, 0.5], ["Te", "4i", 0.2507, 0, 0.5038], ["Te", "4i", 0.2554, 0, 0.0043]], "relaxed_in": "r²SCAN+rVV10", "starting_structure": "a calculated one from the Alexandria database"}, "values": {"band_gap_eV": 0.0, "band_gap_with_spin_orbit_eV": 0.0}, "ground_state": {"method": "r²SCAN+rVV10", "program": "dft", "energy_above_hull_meV_per_atom": 44, "band_gap_eV": 0.0, "band_gap_with_spin_orbit_eV": 0.0, "magnetic_order": "none"}, "notes_on_the_results": {"notes": ["When HSE06 is made self-consistent with spin–orbit coupling, there is still no gap."]}, "run_times": {"this_property": ["HSE06 single point with band energies (15 atoms, 3×3×3 k-mesh, bands at 7 k-points): 78 s on 32 vCPUs (Intel Xeon).", "r²SCAN+SOC single point with band energies (15 atoms, 60 k-points, with a search for the band edges over many further k-points): 3.4 min on 16 vCPUs (Intel Xeon).", "HSE06+SOC single point with band energies (15 atoms, 3×3×3 k-mesh, bands at 3 k-points): 15 min on 16 vCPUs (Intel Xeon).", "r²SCAN single point (15 atoms, 16 k-points): 18 s on 4 vCPUs (Intel Xeon).", "r²SCAN single point (15 atoms, 192 k-points): 37 s on 16 vCPUs (Intel Xeon).", "r²SCAN single point with band energies (15 atoms, 90 k-points, bands at 134 k-points): 46 s on 16 vCPUs (AMD EPYC).", "Together these used 5.9 vCPU-hours."]}}